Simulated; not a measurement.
{"material": "amorphous SiO₂/largely crystalline HfO₂ with an oxide layer of 75% Sr and 25% Eu", "family": "dipole layers between amorphous silica and largely crystalline hafnia", "design": {"dopant": "Eu", "codopant": "Sr", "share": 75}, "added_cations_1e14_per_cm2": {"Eu": 1.81, "Sr": 5.44}, "method": "Learned potentials made this structure. NEP89 quenched the two films, and PET-MAD relaxed them, and then, with every mass set to 25 u, melted the middle of the stack at 5000 K, held it at 3200 K for 4.5 ps, cooled it to 1400 K in 9 ps and then to 100 K, and relaxed it. r²SCAN in VASP at 420 eV (PAW, Γ point, dipole correction) then relaxed it for up to 12 steps, towards 0.12 eV/Å. Atoms tagged 0 stayed where the potentials put them, and those tagged 2 moved as one body. A threshold shift is the vacuum step of a blank, which is the same stack with a layer of HfO₂, less this stack's. The learned potential is poor for open 4f shells, so it melted Y in place of Eu, and only the DFT relaxation tells the two apart. There Eu is trivalent, with its 4f electrons held in the core, so their levels are left out of the gap. Our DFT code has no PAW file of Eu, Gd or Yb with 4f in the core, so VASP calculated these cells. The undoped ones are our DFT code's.", "check_against_measurements": "This method missed its check: for six elements, differences between mean shifts were 0.32 V off, where 0.25 was allowed and predicting no change gives 0.44. That supports a large change's direction, and not its size. The other quantities are unchecked. No measured shift was compared for Eu. Measured with Sr alone, in other stacks: the most negative of five caps of unknown dose (Kirsch et al., Applied Physics Letters, 2008), whose shifts were 0.25 to 0.6 V in size (Sivasubramani et al., VLSI Symposium 2007).", "limits": "There is no silicon channel, gate metal or fixed charge, and the layer was put at the interface by hand. The potentials have no explicit long-range electrostatics. PET-MAD's energies favour large dipoles more than r²SCAN's do, so it probably exaggerates differences between layers. The slab's free faces can set its gap. The melt's height is fixed by an assumed volume for each oxide, which the added thickness mostly repeats.", "note": "This is one small glass. Its step scatters from glass to glass by 0.6 to 1.2 V, depending on the layer, so only the mean of many is a prediction. A state's shares are of its weight inside VASP's PAW spheres, and another division would give other shares.", "zero_of_the_shifts": "The blank only adds HfO₂ to HfO₂, which should shift nothing, yet its vacuum step lies 0.26 ± 0.05 V from that of the stack with no layer, for an unknown cause. So the zero of these shifts is unsure by about that much, and those from the blank were mostly more negative than the measured ones.", "threshold_shift_of_all_cells_V": {"mean": -1.008, "standard_error": 0.083, "cells": 128, "mean_from_the_stack_with_no_layer": -0.743}, "r2SCAN": {"vacuum_step_hafnia_less_silica_eV": -1.018, "slab_gap_eV": 4.194, "highest_filled_state_shares": {"Si": 0.01, "O": 0.98, "Hf": 0.0, "Sr": 0.01, "Eu": 0.0}, "lowest_empty_state_shares": {"Si": 0.0, "O": 0.17, "Hf": 0.83, "Sr": 0.0, "Eu": 0.0}, "threshold_shift_V": -0.522, "largest_force_left_eV_per_angstrom": 0.079, "dopants": {"Eu": {"effective_coordination_number": 5.91, "oxygen_bond_angstrom": 2.296, "share_of_its_oxygens_on_Si": 0.36, "share_of_its_oxygens_on_Hf": 0.73}, "Sr": {"effective_coordination_number": 5.27, "oxygen_bond_angstrom": 2.532, "share_of_its_oxygens_on_Si": 0.62, "share_of_its_oxygens_on_Hf": 0.52}}, "Si_O_Si_bridges": 41, "oxygens_on_one_Si": 14, "O_O_bonds": 0}, "structure_from_the_learned_potentials": {"cell_angstrom": [10.5, 10.5, 30.0], "elements": "Si O Si O O O O Si Si Si O Si Si O O O O O Si O O O Si Si O O Si O O Si Si O Si O O O O O Si O O Si O O O O O Si Si O O O O Si Si O O O O O O Si Si O O O O Si O Si O O O Hf Hf O Hf Hf O Hf Hf O O O O O O O O O Hf Hf Hf O O O O O O O Hf Hf Hf Hf O O O O Hf O O O Hf O O Hf O O O O O Hf O O O O O Hf O O O O Hf O Hf Hf Hf Hf O O O O O Hf O O O O O Sr Sr Sr Sr Sr Eu O O O Eu O Sr", "tags": "11111001000011011001110101010110000100111000010100101100000111001011101122211121121121111122211112121112121211111212221211212212111211111211122111111111111111111", "positions_angstrom": [[6.437, 6.871, 9.924], [0.012, 9.103, 16.391], [2.111, 4.824, 11.946], [3.443, 1.21, 12.434], [7.153, 0.357, 10.015], [4.228, 0.771, 6.288], [3.615, 0.023, 8.643], [0.163, 5.209, 9.92], [8.544, 1.323, 6.404], [1.654, 8.799, 6.909], [7.317, 7.693, 6.386], [6.32, 3.353, 6.44], [7.782, 4.502, 11.077], [7.208, 3.236, 10.274], [10.498, 6.438, 8.83], [6.841, 5.81, 11.083], [0.856, 5.69, 11.308], [3.289, 8.769, 6.739], [4.272, 9.977, 7.258], [6.883, 8.288, 10.475], [0.824, 1.123, 12.744], [7.958, 5.98, 14.518], [1.027, 1.058, 6.12], [5.82, 2.93, 9.502], [3.034, 5.487, 8.305], [5.007, 1.918, 10.48], [7.544, 6.204, 7.028], [1.982, 3.239, 11.628], [8.376, 9.32, 8.269], [5.046, 1.198, 11.969], [7.473, 4.476, 14.197], [3.107, 3.1, 7.414], [0.102, 6.146, 7.25], [7.594, 2.522, 5.856], [7.888, 10.376, 5.988], [5.891, 4.466, 14.724], [9.104, 5.886, 6.721], [1.35, 9.315, 8.45], [1.971, 1.637, 11.756], [9.73, 0.11, 10.197], [1.114, 4.024, 9.28], [2.081, 4.222, 7.95], [1.308, 1.248, 7.725], [0.946, 4.78, 6.942], [2.177, 1.953, 5.342], [3.354, 5.414, 11.098], [8.712, 1.345, 8.049], [6.918, 9.74, 11.168], [7.343, 9.203, 6.989], [6.665, 4.953, 6.448], [6.021, 1.74, 13.104], [1.139, 9.95, 5.861], [5.442, 10.084, 11.789], [3.999, 5.534, 9.623], [8.544, 0.18, 9.173], [5.803, 9.532, 7.38], [6.145, 2.661, 7.919], [0.892, 7.412, 6.6], [7.179, 6.339, 8.607], [8.112, 3.195, 14.933], [9.21, 4.722, 10.373], [8.982, 9.735, 16.494], [2.012, 0.276, 8.837], [4.918, 3.121, 5.604], [2.161, 5.041, 13.521], [10.025, 1.533, 5.76], [1.875, 0.811, 10.347], [1.244, 8.469, 15.492], [4.993, 4.3, 9.455], [3.613, 2.255, 6.114], [4.846, 6.909, 9.627], [8.042, 9.732, 12.33], [2.058, 9.594, 22.81], [9.064, 7.922, 23.94], [0.325, 5.486, 22.332], [4.075, 6.119, 20.407], [9.093, 2.531, 21.662], [2.331, 2.322, 17.682], [9.074, 4.496, 22.837], [3.651, 5.585, 18.543], [5.574, 7.823, 20.067], [7.315, 6.678, 24.068], [5.058, 7.17, 18.176], [7.326, 1.062, 21.529], [5.562, 1.53, 23.514], [10.482, 9.012, 20.247], [7.36, 8.912, 20.14], [7.238, 6.136, 20.259], [3.875, 8.812, 20.531], [5.484, 1.566, 19.908], [3.805, 0.195, 23.347], [7.306, 0.194, 23.358], [5.562, 7.931, 23.933], [2.061, 9.762, 19.151], [3.822, 3.558, 21.29], [5.236, 4.417, 17.968], [0.373, 1.073, 21.53], [3.817, 9.117, 24.65], [9.459, 6.902, 18.384], [9.065, 1.526, 23.53], [0.342, 0.42, 19.448], [1.903, 4.962, 15.488], [3.846, 0.259, 19.602], [3.825, 5.489, 22.33], [0.939, 6.875, 15.461], [2.064, 1.53, 23.512], [7.265, 3.586, 21.058], [2.053, 7.024, 22.133], [5.663, 5.746, 16.274], [3.734, 1.024, 21.557], [9.081, 3.984, 18.898], [5.442, 9.727, 18.635], [2.07, 2.588, 21.717], [5.575, 4.503, 22.827], [1.244, 9.133, 14.036], [0.304, 0.192, 23.357], [5.555, 7.023, 22.128], [3.814, 6.676, 24.071], [3.746, 0.984, 17.629], [0.31, 9.112, 24.658], [2.393, 2.958, 15.758], [7.267, 0.625, 19.366], [7.304, 9.115, 24.658], [9.091, 1.487, 19.862], [2.074, 4.5, 22.828], [0.315, 6.672, 24.077], [2.286, 4.125, 18.562], [7.33, 5.487, 22.33], [2.097, 1.732, 19.752], [5.111, 10.282, 15.49], [5.35, 7.576, 15.606], [5.564, 9.595, 22.798], [7.179, 4.251, 18.877], [7.133, 2.266, 18.076], [4.56, 8.977, 16.811], [8.969, 7.647, 20.116], [5.529, 2.538, 21.728], [2.061, 7.926, 23.938], [2.06, 6.874, 18.653], [0.295, 6.399, 20.548], [0.328, 3.627, 21.17], [9.068, 7.019, 22.132], [9.058, 9.59, 22.812], [1.875, 8.024, 20.226], [3.53, 5.628, 16.397], [8.052, 8.447, 16.186], [2.651, 8.911, 16.224], [7.903, 4.088, 12.631], [8.613, 0.396, 15.413], [5.932, 2.041, 15.765], [9.271, 2.498, 16.873], [0.128, 9.319, 11.857], [8.64, 1.585, 13.111], [6.74, 8.933, 14.239], [9.212, 6.558, 16.247], [8.816, 10.305, 18.035], [7.435, 5.407, 17.191], [0.2, 4.673, 16.558], [0.329, 5.141, 18.802], [0.674, 1.292, 17.615], [2.588, 0.562, 14.693]]}, "structure_after_r2SCAN": {"cell_angstrom": [10.5, 10.5, 30.0], "elements": "Si O Si O O O O Si Si Si O Si Si O O O O O Si O O O Si Si O O Si O O Si Si O Si O O O O O Si O O Si O O O O O Si Si O O O O Si Si O O O O O O Si Si O O O O Si O Si O O O Hf Hf O Hf Hf O Hf Hf O O O O O O O O O Hf Hf Hf O O O O O O O Hf Hf Hf Hf O O O O Hf O O O Hf O O Hf O O O O O Hf O O O O O Hf O O O O Hf O Hf Hf Hf Hf O O O O O Hf O O O O O Sr Sr Sr Sr Sr Eu O O O Eu O Sr", "tags": "11111001000011011001110101010110000100111000010100101100000111001011101122211121121121111122211112121112121211111212221211212212111211111211122111111111111111111", "positions_angstrom": [[6.437, 6.863, 9.926], [-0.043, 8.906, 16.365], [2.1, 4.786, 11.938], [3.419, 1.187, 12.417], [7.136, 0.355, 9.989], [4.228, 0.771, 6.288], [3.615, 0.023, 8.643], [0.153, 5.198, 9.917], [8.544, 1.323, 6.404], [1.654, 8.799, 6.909], [7.317, 7.693, 6.386], [6.32, 3.353, 6.44], [7.776, 4.48, 11.072], [7.197, 3.223, 10.262], [10.498, 6.438, 8.83], [6.842, 5.797, 11.081], [0.84, 5.656, 11.317], [3.289, 8.769, 6.739], [4.272, 9.977, 7.258], [6.885, 8.283, 10.466], [0.816, 1.079, 12.751], [7.925, 5.954, 14.442], [1.027, 1.058, 6.12], [5.807, 2.926, 9.497], [3.034, 5.487, 8.305], [4.978, 1.924, 10.469], [7.544, 6.204, 7.028], [1.952, 3.209, 11.6], [8.376, 9.32, 8.269], [5.014, 1.191, 11.951], [7.427, 4.444, 14.172], [3.107, 3.1, 7.414], [0.102, 6.146, 7.25], [7.594, 2.522, 5.856], [7.888, 10.376, 5.988], [5.848, 4.454, 14.691], [9.104, 5.886, 6.721], [1.35, 9.315, 8.45], [1.946, 1.611, 11.753], [9.718, 0.11, 10.21], [1.108, 4.019, 9.271], [2.081, 4.222, 7.95], [1.308, 1.248, 7.725], [0.946, 4.78, 6.942], [2.177, 1.953, 5.342], [3.337, 5.394, 11.088], [8.712, 1.345, 8.049], [6.893, 9.742, 11.144], [7.343, 9.203, 6.989], [6.665, 4.953, 6.448], [5.986, 1.73, 13.089], [1.139, 9.95, 5.861], [5.408, 10.081, 11.746], [3.998, 5.531, 9.621], [8.544, 0.18, 9.173], [5.803, 9.532, 7.38], [6.145, 2.661, 7.919], [0.892, 7.412, 6.6], [7.179, 6.339, 8.607], [8.05, 3.16, 14.924], [9.199, 4.709, 10.361], [8.965, 9.647, 16.458], [2.012, 0.276, 8.837], [4.918, 3.121, 5.604], [2.159, 4.961, 13.516], [10.025, 1.533, 5.76], [1.863, 0.809, 10.338], [1.253, 8.352, 15.488], [4.994, 4.305, 9.436], [3.613, 2.255, 6.114], [4.846, 6.906, 9.635], [8.006, 9.729, 12.315], [2.013, 9.465, 22.756], [9.019, 7.794, 23.886], [0.28, 5.357, 22.278], [4.074, 5.958, 20.361], [9.041, 2.406, 21.622], [2.307, 2.194, 17.669], [9.029, 4.368, 22.783], [3.619, 5.508, 18.492], [5.54, 7.699, 20.036], [7.27, 6.549, 24.014], [5.026, 7.08, 18.135], [7.288, 0.953, 21.498], [5.517, 1.402, 23.46], [10.414, 8.916, 20.208], [7.309, 8.784, 20.11], [7.188, 6.006, 20.22], [3.835, 8.678, 20.482], [5.436, 1.436, 19.896], [3.76, 0.066, 23.293], [7.261, 0.066, 23.304], [5.517, 7.802, 23.879], [2.006, 9.676, 19.182], [3.774, 3.421, 21.277], [5.211, 4.328, 17.93], [0.327, 0.966, 21.494], [3.772, 8.988, 24.596], [9.403, 6.784, 18.385], [9.02, 1.398, 23.476], [0.291, 0.318, 19.424], [1.911, 4.834, 15.469], [3.809, 0.132, 19.588], [3.78, 5.361, 22.276], [1.016, 6.75, 15.466], [2.019, 1.402, 23.458], [7.216, 3.466, 21.016], [2.008, 6.895, 22.079], [5.628, 5.704, 16.262], [3.672, 0.897, 21.52], [8.996, 3.839, 18.846], [5.411, 9.624, 18.616], [2.025, 2.464, 21.683], [5.53, 4.374, 22.773], [1.223, 9.023, 14.033], [0.259, 0.064, 23.303], [5.51, 6.894, 22.074], [3.769, 6.547, 24.017], [3.694, 0.835, 17.62], [0.265, 8.984, 24.604], [2.454, 2.836, 15.756], [7.219, 0.533, 19.328], [7.259, 8.987, 24.604], [9.044, 1.375, 19.834], [2.029, 4.372, 22.774], [0.27, 6.543, 24.023], [2.318, 4.011, 18.498], [7.285, 5.358, 22.276], [2.054, 1.642, 19.717], [5.08, 10.226, 15.463], [5.305, 7.524, 15.591], [5.518, 9.467, 22.744], [7.117, 4.166, 18.838], [7.066, 2.149, 18.047], [4.547, 8.924, 16.79], [8.923, 7.546, 20.096], [5.485, 2.421, 21.698], [2.016, 7.797, 23.884], [2.046, 6.785, 18.648], [0.255, 6.321, 20.526], [0.284, 3.52, 21.113], [9.022, 6.891, 22.078], [9.013, 9.461, 22.758], [1.81, 7.925, 20.206], [3.523, 5.53, 16.362], [7.968, 8.408, 16.16], [2.637, 8.841, 16.222], [7.888, 4.041, 12.616], [8.71, 0.32, 15.365], [5.796, 2.051, 15.763], [9.216, 2.393, 16.833], [0.08, 9.266, 11.884], [8.625, 1.546, 13.122], [6.69, 8.85, 14.194], [9.218, 6.503, 16.204], [8.785, 10.209, 18.0], [7.394, 5.309, 17.153], [0.204, 4.521, 16.489], [0.296, 4.971, 18.796], [0.642, 1.19, 17.592], [2.568, 0.472, 14.663]]}, "run_times": ["melt and quench of 2 cells with the learned potential PET-MAD, 64 runs (161 atoms): 1,931 to 5,747 s each on 4 vCPUs (AMD EPYC, Intel Xeon).", "r²SCAN relaxation in VASP, 128 runs (161 atoms): 1,063 to 5,224 s each on 16 vCPUs (AMD EPYC, Intel Xeon).", "HSE06 single point in VASP, 4 runs (161 atoms): 1,303 to 2,457 s each on 16 vCPUs (AMD EPYC, Intel Xeon)."]}